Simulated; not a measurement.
{"formula": "ThRh2Ge2", "space_group": "I4/mmm", "property": "dilute substitutional solute", "of": {"solute": "As"}, "method": {"name": "r²SCAN supercell, relaxed in a fixed cell and corrected for its strain", "program": "dft", "known_error": "In pure non-magnetic metals, plain r²SCAN missed 22 measured heats of solution by 0.13 eV on average and up to 0.5, 32 changes of volume by 0.6 Å³ and up to 3.8, with transition metals' the worst, and 18 bindings with a vacancy by 0.07 eV and up to 0.2, and all three heats at saturation were 0.3 to 0.7 eV too high; no compound was checked."}, "notes": ["One atom of As took the place of one of Ge or Rh or Th in a supercell of 50 atoms that repeats every 9.3 Å, and the atoms were relaxed in the fixed cell. Each of three unlike sites was calculated.", "The values leave out spin–orbit coupling.", "The remaining notes are on the crystal's structure and ground state.", "A real form can lie above another if it is made at high pressure or temperature. DFT can also misrank two forms, as r²SCAN puts rutile above anatase, and hcp Co above bcc."], "caution": "Some of these results are doubtful; see the notes after them.", "structure": {"cell": {"a": 4.176, "c": 10.388}, "sites": [["Th", "2a", 0, 0, 0], ["Rh", "4d", 0, 0.5, 0.25], ["Ge", "4e", 0, 0, 0.3777]], "relaxed_in": "r²SCAN", "starting_structure": "a calculated one from the Materials Project"}, "values": {"replaces": "Ge", "heat_of_solution_from_its_element_eV": -0.81, "chemical_potential_of_the_replaced_atom_for_that_heat_from_its_element_eV": -0.73, "heat_of_solution_at_saturation_eV": 0.62, "change_of_volume_Å3_per_solute_atom": -0.1}, "ground_state": {"method": "r²SCAN", "program": "dft", "energy_above_hull_meV_per_atom": 23, "magnetic_order": "none"}, "notes_on_the_results": {"notes": ["Its heat of solution on Ge is −0.81 eV, counted from black As (space group Cmce, not its usual form), so dissolving it gives off heat. That is for the growth of the host that favours the solute most, with a chemical potential, counted from the element at 0 K, of −0.73 eV for Ge, in equilibrium with solid ThRh₆Ge₄ (structure by analogy) and solid Th₃Rh₄Ge₄ (structure by analogy). The heat would be 1.36 eV on Rh and 1.61 eV on Th, in the growth that favours each. So those differences needn't be site preferences. The As prefers the site of Ge to that of Rh by 2.46 eV where the host is grown poorest in Ge, and the site of Ge to that of Rh by 1.87 eV where it is poorest in Rh or Th. At saturation the heat on Ge is 0.62 eV, with chemical potentials, counted from the elements at 0 K, of −1.25 eV for As and −0.55 eV for Ge, in equilibrium with solid ThRh₆Ge₄ (structure by analogy), solid Th₃As₄ from the Materials Project and solid Th₂RhAs₂ from OQMD. That heat depends on how stable solid ThRh₆Ge₄ and solid Th₂RhAs₂ really are, for which only a predicted structure was used. The higher the heat at saturation, the less dissolves.", "With the As on Ge, relaxing moves the nearest atoms: 4 Rh by under 0.01 Å; 1 Ge by 0.06 Å outwards. The As ends 0.07 Å off the site, and as nearest neighbours has 4 Rh at 2.51 Å and 1 Ge at 2.53 Å. By the cell's stress and the host's bulk modulus, each atom of As would hardly change the crystal's volume, by −0.1 Å³. This state has no moments, and no run started with one on the solute.", "On Rh the As would change the volume by +7.0 Å³, and has 4 Ge at 2.49 to 2.77 Å, 4 Rh at 2.59 to 3.36 Å and 3 Th at 3.17 to 3.30 Å. On Th it would change the volume by +0.0 Å³, ends 0.90 Å off the site, and has 4 Rh at 2.61 Å and 5 Ge at 3.03 to 3.10 Å.", "No site between the atoms was calculated. Each cell was relaxed again after the As had been pushed 0.3 Å off its place, so that no symmetry could hold it. That lowered the cell's energy by 0.89 eV for the lone As on Th, and the results above are for that form. A lower form may still have been missed. Zero-point motion and the entropy of vibrations are left out.", "The remaining notes are on the crystal's structure and ground state.", "The crystal lies 23 meV per atom above another structure of this formula, one built by analogy in space group P4/nmm."]}, "run_times": {"this_property": ["Choice of a supercell: 2 s on 16 vCPUs (Intel Xeon).", "r²SCAN single point, 11 runs: from 35 s (5 atoms, 1,750 k-points) to 12 min (50 atoms, 175 k-points) on 16 vCPUs (Intel Xeon), summing to 46 min.", "r²SCAN relaxation in a fixed cell, 10 runs (50 atoms, 18 k-points): from 39 s (4 steps) to 4.1 min (9 steps) on 16 vCPUs, summing to 17 min.", "Together these used 17 vCPU-hours.", "Its runs, timed or not, include those on the perfect crystal, but not any shared ones behind its elements' energies and its competing phases."]}}